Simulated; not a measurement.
{"formula": "SrNiIn", "space_group": "C2/m", "property": "electric field gradients and quadrupole couplings", "method": {"name": "r²SCAN", "program": "our DFT code", "known_error": "In our tests on 74 crystals, 83 quadrupole couplings of various elements lay typically 10% from the measured ones, and within 25% four times in five, though small ones can be far off."}, "notes": ["The gradients are for atoms at rest. Vzz is the tensor's principal value of largest size. A coupling is the size of eQVzz/h, for the isotope's tabulated quadrupole moment Q (Stone, IAEA, INDC(NDS)-0833, 2021).", "Spin–orbit coupling is left out, which can move the gradients at and beside In. In our tests it moved some heavy elements' by next to nothing, and Bi's in Bi₂Se₃ by over half.", "The gradient at Ni is less sure than the known error says. In our repeats of gradients over 0.3 × 10²¹ V/m² that passed our other checks, our DFT code's and VASP's sizes differed by over a quarter at 17 of 48 sites of Ni and 12 of 44 of Ir, against 4% of all others."], "caution": "Some of these results are doubtful; see the notes after them.", "structure": {"cell": {"a": 12.744, "b": 4.216, "c": 5.669, "beta": 100.9}, "sites": [["Sr", "4i", 0.1218, 0, 0.3225], ["Ni", "4i", 0.2169, 0, 0.8964], ["In", "4i", 0.4016, 0, 0.1864]], "relaxed_in": "r²SCAN", "starting_structure": "a calculated one from the Alexandria database"}, "values": {"sites": {"Sr": {"Vzz_1e21_V_per_m2": -4.3, "asymmetry": 0.05, "isotope": "87Sr", "quadrupole_coupling_size_MHz": 31.7, "highest_NQR_line_MHz": 5.28}, "Ni": {"Vzz_1e21_V_per_m2": 2.5, "asymmetry": 0.15, "isotope": "61Ni", "quadrupole_coupling_size_MHz": 9.8, "highest_NQR_line_MHz": 4.91}, "In": {"Vzz_1e21_V_per_m2": 10.5, "asymmetry": 0.06, "Vzz_axis": "at 84° to its shortest bond (to Ni)", "isotope": "115In", "quadrupole_coupling_size_MHz": 196, "highest_NQR_line_MHz": 32.6}}}, "ground_state": {"method": "r²SCAN", "program": "our DFT code", "energy_above_hull_meV_per_atom": 44, "magnetic_order": "none"}, "notes_on_the_results": {"notes": ["By Löwdin's projections, In's p orbital along the axis of Vzz holds 0.76 electrons, and the two across it 0.79 each on average. These counts move charge from anions to cations, so they compare only between sites with like neighbours, and to about 0.03 electron. In our tests an imbalance of under 0.2 electron followed the gradient poorly.", "At Sr and Ni, a coarser mesh of k-points may change the gradient by up to a quarter, or by 0.04 × 10²¹ V/m² where it is small."]}, "run_times": {"this_property": ["Our DFT code, r²SCAN single point with electric field gradients, 2 runs (6 atoms): 17 s (1,350 k-points) and 26 s (2,880 k-points) on 16 vCPUs (AMD EPYC).", "Our DFT code, r²SCAN single point (6 atoms, 588 k-points): 33 s on 4 vCPUs (AMD EPYC).", "Together these used 14 vCPU-minutes."]}}